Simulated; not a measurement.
{"formula": "Sr3Cu3Zn", "space_group": "Cmcm", "property": "orbital make-up of the electronic states", "method": {"name": "r²SCAN, with Löwdin's projections of the states", "program": "our DFT code", "known_error": "In our tests on 61 crystals, our DFT code and VASP agreed within 0.05 eV on a centre and 1 point on a share nine times in ten, but another choice of orbitals often changes a share by 10 to 60% of itself, and typically moves a centre by 0.1 eV, or by 0.3 for an early metal's d and 0.7 for a metal's p."}, "notes": ["Our DFT code projects the states on free atoms' orbitals, made orthogonal by Löwdin's method, and our own script averages over energy, so counts and shares are approximate.", "A shell's centre is the mean energy of the middle 80% of its filled states, over all its element's atoms, and its marks are the means around their 10% and 90% points. Its count includes its share of the bonds, so a formally empty shell has one too.", "In our tests against measurement (in arXiv:1505.05245 and arXiv:2007.11150), r²SCAN put the d states of Zn and Cd 1.6 to 3.2 eV too high.", "Energies are from the Fermi level, and states are counted down to −12 eV, or −17 for Zn 3d. A shell may have gaps between its marks, so its centre is a mean and needn't be a level. Weight in a distant band can pull a mark far out, and the centre too.", "Densities of states are of both spins, and are converged to about 5%, except beside narrow peaks and in dips. Those at the Fermi level are averaged over about 0.1 eV, so beside a steep edge they take in its tail.", "The rest of the states lies in shells that aren't named, such as most elements' outer s, or in no orbital, as between the atoms. Most metals' empty p shells aren't projected on, so their neighbours' counts and shares take in part of that weight.", "The empty d shell of Sr is projected on for the shares, and not for the counts.", "The d shell of Sr is wide enough to take in part of the neighbours' states, so its weight at the Fermi level can be too high."], "structure": {"cell": {"a": 4.365, "b": 11.33, "c": 14.109}, "sites": [["Sr", "4c", 0, 0.0144, 0.25], ["Sr", "8f", 0, 0.269, 0.6056], ["Cu", "4c", 0, 0.3295, 0.25], ["Cu", "8f", 0, 0.445, 0.0799], ["Zn", "4a", 0, 0, 0]], "relaxed_in": "r²SCAN", "starting_structure": "a calculated one from the Alexandria database"}, "values": {"filled_shells": {"Cu 3d": {"electrons_per_atom": 9.9, "centre_eV": -2.94, "lower_mark_eV": -3.4, "upper_mark_eV": -2.4}, "Zn 3d": {"electrons_per_atom": 10.0, "centre_eV": -7.28, "lower_mark_eV": -7.4, "upper_mark_eV": -7.2}}, "states_at_the_fermi_level_per_eV_per_atom": 0.43, "mean_states_per_eV_per_atom_in_ranges_from_the_fermi_level": {"−1.5 to 0 eV": 0.44, "−0.3 to 0 eV": 0.5, "0 to 0.3 eV": 0.48, "0 to 1.5 eV": 0.72}, "shares_at_the_fermi_level_percent": {"Sr 4d": 55, "Cu 3d": 5, "the rest": 39}, "states_at_the_fermi_level_per_eV_per_atom_of_its_element": {"Sr 4d": 0.55, "Cu 3d": 0.054, "Zn 3d": 0.006}}, "ground_state": {"method": "r²SCAN", "program": "our DFT code", "energy_above_hull_meV_per_atom": 50, "magnetic_order": "none"}, "notes_on_the_results": {"notes": ["Within 1.5 eV of the Fermi level the density of states, per eV and atom and averaged over about 0.1 eV, is highest (0.93) at +1.05 eV. Within 1.5 eV of the Fermi level it is lowest (0.37) at −1.20 eV."]}, "run_times": {"this_property": ["Our DFT code, r²SCAN single point with density of states, 2 runs (14 atoms, 243 k-points, 1,280-point k-mesh for the density of states): 62 to 64 s each on 16 vCPUs (AMD EPYC).", "Of these, the runs added for the analysis of the shells (methods run: r²SCAN) used 17 vCPU-minutes.", "Of these, the runs added for the analysis of the Fermi level (methods run: r²SCAN) used 17 vCPU-minutes.", "A calculation may also rest on runs that weren't added for it."]}}